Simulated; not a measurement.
{"film": "amorphous In–Zn oxide (In:Zn = 5:1)", "defect": "one added H", "method": "Plane-wave PAW DFT in VASP 6.6.1, with the potentials In_d, Ga_d_GW, Zn, O and H, at 450 eV, in a periodic amorphous cell of about 72 metal atoms, made self-consistent at the one k-point (¼, ¼, ¼). Each run begins with a rough one in PBEsol, which in a charged cell gives a BRMIX warning, as it starts from neutral atoms. Every run is a single point at a structure that r²SCAN relaxed in our DFT code, in a cell that a learned potential had quenched. A defect's structure is a minimum from a search about one site. It needn't be the lowest there, nor its charge the stable one. The cell has one defect for about 100 O, and a uniform background cancels any charge. Its O are matched to the perfect film's by the least movement, which also names any vacant site, and a distance from the defect is from the nearest of that site and its H. r²SCAN and LAK are meta-GGAs, and HSE06 is a screened hybrid. A shift is a core electron's binding energy, as XPS sees it, less its element's mean in the perfect cell. An initial-state shift has no hole, and is that of the depth of r²SCAN's 1s level, for the metals too. A shift with the hole comes from the cost in total energy of taking an electron from one atom's O 1s, In 3d, Ga 2p or Zn 2p shell and out of the cell, while the valence electrons relax, without spin, and the atoms and the other core electrons are held. That cost less the 1s level's depth is set against its mean over eight O, or two atoms of that metal, drawn at random from the perfect cell, and the difference is added to the initial-state shift. A defect's cell is aligned with the perfect one on the levels of the half of the atoms that lie furthest from the defect. The atoms described are any hydroxyl's O, the nearest metal to any H on metal and, where electrons are trapped, the nearby metal or pair of metals whose spheres gain most s electrons in r²SCAN. Beside an H, those must also match the metals that hold the electrons in our DFT code. If that leaves no O or no metal, the most changed one is added, which is that within 4 Å whose 1s level the defect moves most, up or down. In, Ga and Zn count as bonded to O within 2.65, 2.35 and 2.5 Å, and to H within 2.45, 2.2 and 2.25, and H to O within 1.3.", "film's_making": "The film is modelled by 7 cubic, periodic and stoichiometric cells of 174 atoms, with no surface and no hydrogen of their own. A learned potential cooled each from a melt, at 30 K/ps from 1,900 to 700 K, at no pressure. Most compositions were cooled more slowly, but those like this one then tend to crystallise. 1 more of this film's cells was dropped for beginning to crystallise. r²SCAN relaxed the cells to zero pressure, though a cube keeps a shear stress of about 1 GPa, and aged them: it put a vacancy (neutral, and +2) or a proton at each O, or a hydride beside each metal atom, relaxed, undid that and relaxed again, and kept any form that was over 0.04 eV lower with no O–O or metal–metal bond. A wider search can still find lower ones. A sputtered or ALD film isn't made so, and its structure may differ.", "known_errors": "An initial-state shift can have the wrong sign beside a defect: in our first 450 or so defects, r²SCAN's hole added 0.4 to 1.0 eV at a hydroxyl, and took 0.3 to 1.0 eV from a metal with trapped electrons, 0.2 ± 0.1 from a hydride's metal and 0.1 ± 0.2 from an O beside a vacancy. Beside a charged defect that was alone, with no free carriers, the shifts would be roughly 0.2 eV higher for each positive charge and lower for each negative one, which can be 100% of them, and that isn't added. The few drawn atoms leave the zero of the shifts with a hole unsure by about 0.04 eV, or 8% of a shift of 0.5 eV. In five defects' cells, a cutoff of 600 eV or four k-points moved r²SCAN's shifts by at most 0.01 eV, or 2% of their mean size. Between gases, such shifts were within about 5% of those of PySCF with all electrons, though each metal had only two or three gases. No larger cell was tried, and no second code has repeated a film.", "lab_check": "Against hydroxyls' measured O 1s shifts in eight crystalline hydroxides and oxyhydroxides, r²SCAN's were 14% (0.16 eV) off on average, mostly too small, which passes our bar of 25%. LAK's and HSE06's were 12% off. In amorphous InGaZnO₄, ZnGa₂O₄ and ZnAl₂O₄, seven separations of O 1s from a metal's line, less the same in that metal's own oxide, were 92% (0.23 eV) off in r²SCAN, which misses that bar, though the sources themselves scatter by 0.1 to 0.3 eV. The shifts of metal–metal bonds in GaSe and InSe had the right sign and were 33% too small, but are too few for a test. No shift at a vacancy or a hydride was checked.", "series": "XPS shifts: added H atoms in amorphous In–Zn oxide (In:Zn = 5:1)", "cell": {"name": "cell 7, site 101", "atoms_with_no_defect": "In60 Zn12 O102", "side_Å": 13.26, "film's_density_g/cm³": 6.63}, "charge": "−1", "hydrogen_is": "H on metal", "atoms_within_4_Å_of_the_defect_or_described_below,_by_their_numbers_in_this_cell,_xyz_in_Å": "H 174: 0.00 0.00 0.00; In 21: 0.63 -1.34 -0.92; In 32: 0.26 1.39 1.15; O 101: -1.47 2.05 0.07; O 95: -1.40 -1.08 -1.91; O 116: -0.87 0.25 2.51; In 37: -2.36 0.67 -1.15; O 157: 1.52 2.30 -0.44; O 86: 1.77 -2.11 0.82; O 154: 1.70 -0.30 -2.51; O 77: -0.66 -2.97 0.23; O 100: -2.97 -0.85 0.36; O 166: 1.85 0.54 2.62; Zn 60: -2.31 -2.39 -0.60; Zn 71: 0.68 2.83 -2.14; O 98: 3.66 0.11 -0.17; In 30: 2.97 1.23 -1.81; In 31: 3.20 -0.88 1.66; O 130: 1.58 -2.98 -1.81; In 50: -2.83 -0.25 2.60; O 135: 0.83 3.12 2.11", "about_this_form": ["This form came from a search for H on metal, which usually isn't the lowest at this charge: in r²SCAN a hydroxyl beside a metal–metal bond is often lower."], "atoms": [{"line": "O 1s of atom 157", "is": "the most changed O within 4 Å", "neighbours_(and_how_many_O_each_metal_has)": "Zn at 1.97 Å (4 O), In at 2.23 Å (5 O), In at 2.27 Å (5 O), In at 2.33 Å (6 O)", "from_the_defect_Å": 2.8, "in_the_perfect_film": "Zn at 2.02 Å (4 O), In at 2.11 Å (5 O), In at 2.12 Å (5 O), In at 2.44 Å (6 O)", "moved_from_there_Å": 1.9, "initial-state_shift_in_r²SCAN_eV": -0.28, "of_which_the_change_from_the_perfect_film_eV": -0.72, "shift_with_the_hole_eV": {"r²SCAN": -0.44, "LAK": -0.43, "HSE06": -0.47}}, {"line": "In 3d of atom 21", "is": "the nearest metal to an H on metal", "neighbours": "O at 2.10, 2.18, 2.23, 2.27 and 2.37 Å; H at 1.74 Å; nearest metal Zn at 3.14 Å", "from_the_defect_Å": 1.74, "in_the_perfect_film": "O at 2.11, 2.12, 2.13, 2.17 and 2.17 Å; nearest metal Zn at 3.33 Å", "moved_from_there_Å": 0.32, "initial-state_shift_in_r²SCAN_eV": 0.24, "of_which_the_change_from_the_perfect_film_eV": -0.01, "shift_with_the_hole_eV": {"r²SCAN": 0.07, "LAK": 0.06, "HSE06": 0.05}}], "other_atoms_within_4_Å": {"columns": "the atom (and its neighbours), its distance from the defect in Å, its initial-state shift in r²SCAN, and the change in that from the perfect film, in eV", "rows": ["In 32 (5 O and 1 H, was 5 O) 1.83 -0.31 -0.25", "O 101 (In3) 2.52 -0.09 0.04", "O 95 (In3Zn) 2.60 0.39 -0.15", "O 116 (In3) 2.67 -0.62 -0.28", "In 37 (5 O, was 6 O) 2.71 0.24 -0.19", "O 86 (In4) 2.88 -0.31 -0.31", "O 154 (In3Zn) 3.04 -0.14 -0.03", "O 77 (In3Zn) 3.05 -0.04 0.17", "O 100 (In3Zn) 3.11 0.32 0.00", "O 166 (In4) 3.25 0.21 -0.08", "Zn 60 (4 O) 3.38 0.15 0.13", "Zn 71 (4 O) 3.61 0.15 0.12", "O 98 (In4) 3.67 -0.04 -0.21", "In 30 (5 O, was 6 O) 3.69 -0.16 -0.02", "In 31 (6 O) 3.72 -0.27 -0.22", "O 130 (In4) 3.83 0.30 -0.10", "In 50 (5 O) 3.85 -0.22 0.00", "O 135 (In4) 3.86 -0.18 -0.31"]}, "initial-state_shifts_in_r²SCAN_of_the_cell's_102_O": {"mean_change_from_the_perfect_film_of_the_12_within_4_Å_eV": -0.17, "greatest_eV": {"here": 0.69, "at_the_same_sites_in_the_perfect_film": 0.73}, "number_over_+0.8_eV": {"here": 0, "at_the_same_sites_in_the_perfect_film": 0}}, "rough_addition_to_the_shifts_beside_the_defect_if_it_were_alone,_with_no_background_or_free_carriers,_as_a_point_charge_in_the_film's_calculated_static_permittivity_eV": -0.16, "mean_seconds_for_one_hole_on_16_vCPUs,_with_the_last_two_starting_from_r²SCAN's_orbitals": {"the start in PBEsol": 302, "r²SCAN": 458, "LAK": 634, "HSE06": 2957}, "run_times": ["r²SCAN ground state, with core levels and field gradients, in VASP, 2 runs (174 to 175 atoms): 468 to 1,272 s each on 16 vCPUs (Intel Xeon).", "single points with a core hole in r²SCAN, then LAK, then HSE06, in VASP, 2 runs (175 atoms): 4,035 to 4,676 s each on 16 vCPUs (AMD EPYC, Intel Xeon).", "LAK ground state, with core levels and field gradients, in VASP (175 atoms): 586 s on 16 vCPUs (AMD EPYC).", "HSE06 ground state, with core levels and field gradients, in VASP (175 atoms): 2,032 s on 16 vCPUs (Intel Xeon)."]}